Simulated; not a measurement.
{"material": "amorphous SiO₂/largely crystalline HfO₂ with an oxide layer of 75% Ge and 25% Al", "family": "dipole layers between amorphous silica and largely crystalline hafnia", "design": {"dopant": "Ge", "codopant": "Al", "share": 25}, "added_cations_1e14_per_cm2": {"Al": 1.81, "Ge": 5.44}, "method": "Learned potentials made this structure. NEP89 quenched the two films, and PET-MAD relaxed them, and then, with every mass set to 25 u, melted the middle of the stack at 5000 K, held it at 3200 K for 4.5 ps, cooled it to 1400 K in 9 ps and then to 100 K, and relaxed it. r²SCAN at 500 eV (PAW, Γ point, dipole correction) then relaxed it for up to 12 steps, towards 0.12 eV/Å. Atoms tagged 0 stayed where the potentials put them, and those tagged 2 moved as one body. The undoped stacks' and crystalline oxides' values were calculated beforehand in the DFT code, with the same PAW files. A threshold shift is the vacuum step of a blank, which is the same stack with a layer of HfO₂, less this stack's.", "check_against_measurements": "This method missed its check: for six elements, differences between mean shifts were 0.32 V off, where 0.25 was allowed and predicting no change gives 0.44. That supports a large change's direction, and not its size. The other quantities are unchecked. Measured with Al alone, in other stacks: +40 mV for each 10¹⁴/cm² (Suarez-Segovia et al., IEEE Electron Device Letters), and +0.12 V for 0.56 nm of its oxide (Zheng et al., IEEE Transactions on Electron Devices, 2022). No measured shift was compared for Ge.", "limits": "There is no silicon channel, gate metal or fixed charge, and the layer was put at the interface by hand. The potentials have no explicit long-range electrostatics. PET-MAD's energies favour large dipoles more than r²SCAN's do, so it probably exaggerates differences between layers. The slab's free faces can set its gap. The melt's height is fixed by an assumed volume for each oxide, which the added thickness mostly repeats.", "note": "This is one small glass. Its step scatters from glass to glass by 0.6 to 1.2 V, depending on the layer, so only the mean of many is a prediction. A state's shares are as the DFT code divides it among the atoms, and another division would give other shares.", "zero_of_the_shifts": "The blank only adds HfO₂ to HfO₂, which should shift nothing, yet its vacuum step lies 0.26 ± 0.05 V from that of the stack with no layer, for an unknown cause. So the zero of these shifts is unsure by about that much, and those from the blank were mostly more negative than the measured ones.", "threshold_shift_of_all_cells_V": {"mean": 0.017, "standard_error": 0.077, "cells": 126, "mean_from_the_stack_with_no_layer": 0.277}, "r2SCAN": {"vacuum_step_hafnia_less_silica_eV": -0.174, "slab_gap_eV": 3.342, "highest_filled_state_shares": {"Si": 0.0, "O": 0.95, "Hf": 0.05, "Al": 0.0, "Ge": 0.0}, "lowest_empty_state_shares": {"Si": 0.47, "O": 0.52, "Hf": 0.0, "Al": 0.0, "Ge": 0.01}, "threshold_shift_V": -1.61, "largest_force_left_eV_per_angstrom": 0.112, "dopants": {"Al": {"effective_coordination_number": 3.95, "oxygen_bond_angstrom": 1.765, "share_of_its_oxygens_on_Si": 0.62, "share_of_its_oxygens_on_Hf": 0.5}, "Ge": {"effective_coordination_number": 4.23, "oxygen_bond_angstrom": 1.768, "share_of_its_oxygens_on_Si": 0.27, "share_of_its_oxygens_on_Hf": 0.64}}, "Si_O_Si_bridges": 40, "oxygens_on_one_Si": 15, "O_O_bonds": 0}, "structure_from_the_learned_potentials": {"cell_angstrom": [10.5, 10.5, 29.0], "elements": "Si Si Si O O Si O Si O O O O O Si O Si O Si O O O Si O O Si O O O O O Si Si Si O Si Si O Si O O O O Si O Si O O O O O Si Si O O O Si Si O O O Si O O Si O O O O O O O O O O Hf O Hf Hf Hf O O Hf O O O O O O Hf Hf O Hf Hf O O Hf Hf O O Hf Hf Hf O O O Hf O Hf O Hf Hf O O O O O Hf O O Hf O O O O O O O O O O Hf O O O O O Hf O O Hf O O O Hf Al Ge O O Ge O O Ge O O O O O Ge O Ge O Al O Ge O O O", "tags": "01111111100001010101110111110010001100111110011111000000000100001001011121112222112112211221212212122121211122121112112211112121121122212122222111111111111111111111111", "positions_angstrom": [[6.223, 4.49, 6.55], [6.547, 4.376, 9.584], [8.543, 2.39, 10.523], [3.342, 1.923, 13.419], [5.84, 4.103, 13.993], [1.764, 5.047, 10.968], [1.112, 4.747, 9.48], [10.358, 6.895, 12.313], [0.649, 5.512, 12.06], [4.187, 0.811, 5.9], [7.568, 8.087, 6.001], [6.368, 3.982, 8.078], [7.666, 4.291, 5.802], [3.404, 7.616, 11.343], [9.73, 7.758, 7.482], [3.119, 0.907, 14.706], [4.166, 2.169, 8.094], [5.635, 0.541, 11.699], [9.373, 4.705, 7.737], [8.519, 3.489, 13.516], [8.641, 9.391, 12.832], [9.649, 0.141, 12.333], [4.89, 8.663, 6.355], [2.814, 6.246, 10.708], [4.682, 4.382, 15.091], [5.964, 5.743, 10.014], [8.796, 6.542, 12.593], [6.889, 10.416, 10.794], [3.679, 10.112, 8.193], [10.27, 10.38, 7.21], [7.447, 0.109, 9.287], [9.988, 9.17, 8.224], [6.169, 7.696, 6.81], [6.127, 0.39, 8.375], [6.062, 7.416, 9.934], [2.489, 3.316, 13.279], [9.416, 6.224, 5.453], [9.2, 7.764, 5.948], [9.649, 3.444, 10.091], [2.575, 3.84, 11.716], [3.753, 7.523, 12.882], [0.012, 7.69, 10.877], [0.933, 8.971, 10.495], [8.571, 9.499, 8.901], [10.389, 3.931, 8.749], [4.656, 7.977, 10.36], [8.266, 1.512, 9.216], [7.235, 7.799, 10.919], [2.407, 8.869, 11.069], [6.248, 1.856, 12.44], [9.216, 4.729, 6.106], [3.746, 9.859, 6.573], [6.428, 7.874, 8.434], [5.076, 3.48, 5.945], [2.205, 9.547, 6.032], [0.645, 10.102, 5.877], [0.906, 2.618, 6.207], [0.977, 9.071, 8.844], [0.717, 1.18, 5.405], [3.237, 4.328, 14.352], [3.995, 2.358, 6.474], [5.842, 6.102, 6.512], [2.51, 2.918, 6.081], [4.596, 0.791, 8.856], [4.588, 0.975, 10.463], [0.59, 2.769, 7.827], [10.373, 3.712, 5.53], [0.139, 10.261, 11.105], [10.183, 8.895, 5.182], [4.865, 3.344, 16.409], [5.091, 9.98, 12.728], [0.892, 3.132, 13.51], [9.747, 4.652, 21.996], [6.272, 8.544, 17.509], [9.816, 1.826, 19.677], [2.998, 5.541, 18.156], [0.998, 0.517, 22.289], [6.247, 8.426, 23.386], [2.743, 3.179, 23.388], [6.247, 9.9, 21.997], [10.426, 5.007, 15.233], [8.064, 9.766, 17.85], [6.247, 1.927, 21.804], [9.458, 0.771, 17.992], [6.523, 5.962, 18.118], [4.495, 1.882, 23.761], [0.997, 1.888, 23.761], [7.918, 0.929, 20.101], [6.09, 1.799, 19.653], [9.747, 3.181, 23.389], [2.748, 9.902, 22.003], [0.658, 1.472, 16.85], [6.244, 3.178, 23.388], [9.12, 3.588, 19.304], [0.997, 7.136, 23.762], [9.75, 8.43, 23.39], [4.22, 9.411, 17.349], [2.747, 1.93, 21.803], [4.691, 8.559, 15.502], [4.497, 0.516, 22.288], [4.495, 5.764, 22.282], [6.297, 7.294, 15.802], [6.25, 7.176, 21.799], [4.414, 8.359, 19.236], [7.993, 1.883, 23.76], [10.091, 9.18, 14.818], [4.417, 0.654, 15.728], [2.767, 6.963, 19.483], [7.998, 7.133, 23.755], [0.996, 5.769, 22.286], [6.188, 7.432, 19.571], [0.993, 4.33, 23.815], [8.026, 5.984, 20.183], [1.109, 2.456, 18.522], [0.933, 6.046, 20.187], [4.496, 4.324, 23.81], [9.812, 7.252, 19.691], [1.154, 8.31, 19.301], [9.753, 1.932, 21.805], [2.748, 8.428, 23.388], [0.323, 7.475, 16.166], [6.2, 0.816, 17.817], [10.357, 0.363, 13.753], [6.604, 3.622, 18.834], [7.995, 4.325, 23.811], [4.645, 5.893, 20.092], [9.749, 9.902, 22.002], [7.855, 8.543, 19.625], [2.914, 0.309, 18.034], [6.246, 4.649, 21.996], [2.725, 1.54, 19.544], [8.109, 6.504, 15.687], [4.498, 7.131, 23.755], [2.746, 7.179, 21.802], [9.758, 7.182, 21.802], [4.54, 0.651, 20.209], [7.996, 5.764, 22.284], [0.976, 0.704, 20.265], [2.744, 4.652, 22.0], [7.997, 0.514, 22.288], [4.499, 9.572, 23.813], [7.996, 9.574, 23.814], [0.999, 9.578, 23.818], [4.73, 4.669, 18.218], [5.664, 1.7, 16.343], [6.943, 2.744, 13.797], [2.106, 1.767, 15.607], [8.907, 1.496, 11.795], [9.67, 6.146, 16.279], [7.201, 3.425, 10.628], [8.421, 9.373, 15.906], [0.952, 8.59, 17.51], [9.685, 8.562, 18.098], [4.207, 2.962, 19.156], [6.974, 1.82, 15.239], [2.741, 9.936, 14.218], [6.495, 7.741, 13.82], [9.994, 3.474, 14.491], [2.675, 8.125, 17.384], [7.962, 4.807, 18.836], [9.806, 2.453, 15.864], [4.155, 8.939, 13.827], [0.33, 7.847, 13.513], [7.675, 7.888, 12.599], [4.979, 5.754, 15.918], [9.352, 5.84, 18.028], [0.744, 9.95, 16.368]]}, "structure_after_r2SCAN": {"cell_angstrom": [10.5, 10.5, 29.0], "elements": "Si Si Si O O Si O Si O O O O O Si O Si O Si O O O Si O O Si O O O O O Si Si Si O Si Si O Si O O O O Si O Si O O O O O Si Si O O O Si Si O O O Si O O Si O O O O O O O O O O Hf O Hf Hf Hf O O Hf O O O O O O Hf Hf O Hf Hf O O Hf Hf O O Hf Hf Hf O O O Hf O Hf O Hf Hf O O O O O Hf O O Hf O O O O O O O O O O Hf O O O O O Hf O O Hf O O O Hf Al Ge O O Ge O O Ge O O O O O Ge O Ge O Al O Ge O O O", "tags": "01111111100001010101110111110010001100111110011111000000000100001001011121112222112112211221212212122121211122121112112211112121121122212122222111111111111111111111111", "positions_angstrom": [[6.223, 4.49, 6.55], [6.506, 4.404, 9.579], [8.548, 2.412, 10.515], [3.325, 1.914, 13.188], [5.829, 4.177, 13.777], [1.751, 5.108, 10.868], [1.091, 4.823, 9.392], [10.314, 6.887, 12.239], [0.637, 5.523, 11.978], [4.187, 0.811, 5.9], [7.568, 8.087, 6.001], [6.368, 3.982, 8.078], [7.666, 4.291, 5.802], [3.377, 7.672, 11.29], [9.73, 7.758, 7.482], [3.098, 0.91, 14.489], [4.166, 2.169, 8.094], [5.642, 0.557, 11.665], [9.373, 4.705, 7.737], [8.522, 3.58, 13.309], [8.583, 9.374, 12.779], [9.596, 0.134, 12.311], [4.89, 8.663, 6.355], [2.761, 6.336, 10.615], [4.655, 4.432, 14.864], [5.858, 5.752, 9.972], [8.755, 6.518, 12.488], [6.886, 10.41, 10.773], [3.679, 10.112, 8.193], [10.27, 10.38, 7.21], [7.451, 0.119, 9.279], [9.988, 9.17, 8.224], [6.169, 7.696, 6.81], [6.127, 0.39, 8.375], [5.998, 7.42, 9.911], [2.486, 3.31, 13.069], [9.416, 6.224, 5.453], [9.2, 7.764, 5.948], [9.721, 3.402, 10.104], [2.593, 3.881, 11.525], [3.775, 7.522, 12.807], [-0.016, 7.695, 10.815], [0.904, 8.99, 10.49], [8.571, 9.499, 8.901], [10.389, 3.931, 8.749], [4.607, 8.049, 10.287], [8.247, 1.537, 9.208], [7.187, 7.791, 10.872], [2.369, 8.926, 11.087], [6.251, 1.902, 12.334], [9.216, 4.729, 6.106], [3.746, 9.859, 6.573], [6.428, 7.874, 8.434], [5.076, 3.48, 5.945], [2.205, 9.547, 6.032], [0.645, 10.102, 5.877], [0.906, 2.618, 6.207], [0.977, 9.071, 8.844], [0.717, 1.18, 5.405], [3.211, 4.342, 14.128], [3.995, 2.358, 6.474], [5.842, 6.102, 6.512], [2.51, 2.918, 6.081], [4.596, 0.791, 8.856], [4.577, 0.98, 10.451], [0.59, 2.769, 7.827], [10.373, 3.712, 5.53], [0.088, 10.265, 11.084], [10.183, 8.895, 5.182], [4.816, 3.359, 16.149], [5.124, 9.994, 12.696], [0.882, 3.105, 13.252], [9.666, 4.568, 21.715], [6.223, 8.557, 17.458], [9.752, 1.803, 19.395], [2.921, 5.517, 17.874], [0.917, 0.433, 22.008], [6.166, 8.342, 23.104], [2.662, 3.095, 23.107], [6.166, 9.815, 21.715], [10.487, 5.071, 14.946], [7.988, 9.787, 17.802], [6.165, 1.843, 21.522], [9.397, 0.793, 17.704], [6.484, 5.979, 17.804], [4.414, 1.798, 23.48], [0.916, 1.803, 23.48], [7.832, 0.83, 19.766], [5.987, 1.802, 19.393], [9.665, 3.097, 23.107], [2.667, 9.818, 21.721], [0.614, 1.486, 16.592], [6.162, 3.094, 23.106], [9.016, 3.55, 19.045], [0.916, 7.051, 23.48], [9.669, 8.346, 23.109], [4.171, 9.419, 17.236], [2.666, 1.846, 21.521], [4.699, 8.571, 15.436], [4.415, 0.432, 22.006], [4.413, 5.68, 22.0], [6.322, 7.312, 15.744], [6.169, 7.092, 21.518], [4.326, 8.319, 19.075], [7.911, 1.799, 23.478], [9.93, 9.133, 14.745], [4.404, 0.689, 15.481], [2.697, 6.912, 19.231], [7.916, 7.049, 23.474], [0.915, 5.685, 22.004], [6.132, 7.394, 19.351], [0.912, 4.246, 23.533], [7.928, 5.922, 19.906], [1.034, 2.461, 18.278], [0.86, 5.967, 19.906], [4.414, 4.24, 23.528], [9.75, 7.198, 19.449], [1.097, 8.266, 19.136], [9.672, 1.848, 21.523], [2.666, 8.344, 23.107], [0.257, 7.487, 16.046], [6.104, 0.817, 17.584], [10.278, 0.35, 13.741], [6.514, 3.624, 18.559], [7.914, 4.241, 23.529], [4.59, 5.829, 19.803], [9.668, 9.818, 21.72], [7.81, 8.483, 19.497], [2.812, 0.325, 17.766], [6.165, 4.565, 21.715], [2.64, 1.54, 19.292], [8.11, 6.471, 15.41], [4.417, 7.047, 23.473], [2.664, 7.095, 21.52], [9.676, 7.097, 21.521], [4.457, 0.616, 19.917], [7.914, 5.68, 22.002], [0.899, 0.655, 19.977], [2.662, 4.568, 21.718], [7.915, 0.43, 22.007], [4.418, 9.488, 23.532], [7.914, 9.49, 23.532], [0.918, 9.494, 23.537], [4.655, 4.666, 17.941], [5.63, 1.725, 16.113], [6.96, 2.837, 13.648], [2.073, 1.787, 15.361], [8.868, 1.491, 11.778], [9.658, 6.114, 16.04], [7.262, 3.509, 10.597], [8.25, 9.289, 15.822], [0.896, 8.628, 17.362], [9.634, 8.621, 17.971], [4.137, 2.942, 18.886], [6.998, 1.926, 15.095], [2.736, 9.923, 14.052], [6.431, 7.736, 13.738], [10.022, 3.526, 14.248], [2.611, 8.144, 17.21], [7.891, 4.779, 18.539], [9.796, 2.562, 15.651], [4.18, 8.936, 13.761], [0.258, 7.844, 13.436], [7.63, 7.858, 12.543], [4.945, 5.786, 15.707], [9.298, 5.804, 17.77], [0.666, 9.953, 16.186]]}, "run_times": ["melt and quench of 2 cells with the learned potential PET-MAD, 64 runs (167 atoms): 1,915 to 5,042 s each on 4 vCPUs (AMD EPYC, Intel Xeon).", "r²SCAN relaxation, 128 runs (167 atoms): 102 to 1,306 s each on 16 vCPUs (AMD EPYC, Intel Xeon).", "HSE06 single point, 4 runs (167 atoms): 376 to 426 s each on 16 vCPUs (AMD EPYC)."]}